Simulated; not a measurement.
{"property": "adsorption energy", "adsorbate": "C2H4", "adsorbate_name": "ethylene", "adsorbate_formula": "C2H4", "surface": "a free sheet of graphene", "series": ["Adsorption of C2H4 on layered materials, changing the material"], "definition": "The energy of the slab with one adsorbate, less those of the relaxed clean slab and the free adsorbate, so that a negative one means binding. It has no zero-point, thermal or spin–orbit term.", "method": "Plane-wave PAW DFT, with a dipole correction and Gaussian smearing of 0.2 eV, extrapolated to none. r²SCAN+rVV10 relaxed the slabs at a cutoff of 570 eV with a shifted 3×3 mesh. rev-vdW-DF2 and RPBE-D3 are self-consistent single points on those structures, at 510 eV. D3 is the dftd3 library's, with zero damping for RPBE. The free adsorbate is in a box, at Γ with 0.01 eV of smearing. The DFT code's cutoffs are the middle of a smooth edge, and its single points have its search for lower electronic states. The slab's runs have no spin.", "slab": "The sheet has the bulk crystal's lattice, and one atom is held so that it can't drift. Its cell has 50 C, and one adsorbate on one side, which is 0.77 per nm².", "search": "The learned potential PET-MAD with D3 and another learned potential proposed poses from 208 starts and 48 further moves. DFT took a few steps in 4 trials, and went on to relax 4. The search was for the whole molecule, and didn't look for its reactions, whose products may lie much lower. Starts were put in contact, so a barrier may lie between the gas and a structure here.", "known_errors": "Against 9 measured energies of hydrocarbons, N₂ and CO on graphite or graphene, r²SCAN+rVV10 passed our check. It missed them by 0.01 eV on average (3% of their mean), and changes between like cases by 0.02 eV (7%). The other methods' errors in the energies were 6% in rev-vdW-DF2 and 6% in RPBE-D3. In 76 adsorptions of molecules on silicon and, less often, its oxide and nitride, mostly weak ones, the mean differences from our values corrected to CCSD(T) were 8% (0.05 eV) for r²SCAN+rVV10, 10% for rev-vdW-DF2, 12% for ωB97M-V, 15% for RPBE-D3 and 17% for HSE06-D3. In 70 random cases, two searches that were at least as thorough as this one differed by over 0.05 eV in five (by up to 1.2 eV, or about 50%), and in a sixth only one of them found a minimum with the molecule whole. So a lower structure is missed in a few per cent or more. In 25 cases, 1.3 to 2 times the area moved the energy by 0.02 eV on average (1%), and 0.19 at most. In 27 cases on nine crystalline faces, a slab half as thick again moved it by 0.01 eV on average (1%) and 0.08 at most, but on rutile TiO₂(110) the thickness moved it by up to 0.3 eV (12%).", "adsorption_energy_eV": {"r²SCAN+rVV10": -0.2, "rev-vdW-DF2": -0.19, "RPBE-D3": -0.19}, "agreement": "The 3 functionals agree on the sign. They span 0.01 eV, or 5% of r²SCAN+rVV10's value.", "in_r²SCAN+rVV10": {"geometry": {"about": "A bond here is a distance within 0.4 Å of the sum of two covalent radii, or 0.3 Å with H.", "binding": "No atom of it is within bonding distance of the surface, and it has no ordinary hydrogen bond.", "pair_that_comes_nearest_to_a_bond_ang": {"adsorbate C to surface C": 3.36}, "height_of_its_lowest_C_over_the_outermost_C_ang": 3.27, "its_most_changed_bonds_free_and_adsorbed_ang": {"C–H": [[1.083, 1.084], [1.083, 1.084], [1.084, 1.084], [1.084, 1.084]], "C–C": [[1.325, 1.325]]}, "largest_move_in_the_slab_but_for_H_ang": {"C": 0.02}, "shortest_distance_to_its_periodic_images_ang": 9.21}, "parts_of_the_energy_eV": {"straining_the_slab": 0.0, "straining_the_adsorbate": 0.0, "joining_the_two_in_those_shapes": -0.2}, "rVV10's_term_within_the_whole_eV": -0.12, "bader_charges_e": {"net_on_the_adsorbate's_atoms": 0.01}, "dipole_of_the_free_adsorbate_debye": 0.0, "work_function_clean_and_covered_eV": [4.27, 4.29], "vibrations": {"about": "Harmonic and unscaled. The slab is fixed. Modes against the surface are rough, and those under 100 cm⁻¹ aren't listed.", "free_per_cm": [3224, 3194, 3133, 3119, 1683, 1470, 1380, 1245, 1078, 973, 967, 831], "adsorbed_per_cm": [3217, 3187, 3127, 3113, 1678, 1466, 1376, 1241, 1072, 971, 964, 829, 100], "change_of_zero_point_energy_on_adsorption_eV": 0.02}, "structure": {"about": "In Å, from the slab's nearest atom, with z along the outward normal.", "cell_ang": [[12.274, 0.0, 0.0], [-6.137, 10.629, 0.0], [0.0, 0.0, 21.0]], "adsorbate": ["C -0.57 -1.00 3.29", "C 0.56 -1.69 3.30", "H -0.57 0.08 3.25", "H -1.54 -1.49 3.31", "H 0.57 -2.77 3.32", "H 1.53 -1.20 3.27"], "nearest_atoms_of_the_slab": ["C 0.00 0.00 0.00", "C 1.23 -0.71 0.00", "C -1.23 -0.71 0.00", "C 0.00 -2.83 0.00", "C -1.23 -2.12 0.00", "C 1.23 -2.12 0.00", "C 0.00 1.42 0.01", "C 2.45 0.00 0.01", "C 0.00 -4.25 0.02", "C -2.45 -2.83 0.02", "C -2.45 0.00 0.02", "C 2.45 -2.83 0.01", "C -1.23 2.13 0.02"]}}, "orbital_levels_from_the_vacuum_eV": {"about": "An empty level within 1.2 eV of the vacuum is left out.", "r²SCAN+rVV10": {"free_adsorbate": {"highest_filled": -6.95}}}, "runs_below": "They are those on the slab with its adsorbate, and any that ran out of memory. The references' had like inputs, and are left out with their warnings. The first steps were stopped after six on purpose, which the DFT code can call a failure.", "run_times": ["relaxations with a learned potential, and not DFT (56 atoms): 19 s on one shared H100.", "search for poses with the learned potential PET-MAD-S 1.6.0 and D3 (56 atoms): 710 s on 16 vCPUs (AMD EPYC).", "r²SCAN+rVV10 first steps from several poses in the DFT code (56 atoms): 311 s on 8 vCPUs (AMD EPYC).", "r²SCAN+rVV10 relaxation, 4 runs (56 atoms): 74 to 302 s each on 8 vCPUs (Intel Xeon).", "r²SCAN+rVV10 forces at displaced structures, for vibrations, in the DFT code (56 atoms): 1,911 s on 8 vCPUs (Intel Xeon).", "r²SCAN+rVV10 single point, 3 runs (56 atoms): 56 to 108 s each on 8 vCPUs (AMD EPYC, Intel Xeon).", "rev-vdW-DF2 and RPBE single points (56 atoms): 28 s on 8 vCPUs (AMD EPYC)."]}